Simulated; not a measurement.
{"formula": "Rb3PaGe2O8", "space_group": "P-3m1", "property": "Bader charges", "method": {"name": "r²SCAN, with Bader's analysis of the density", "program": "our DFT code", "known_error": "In our tests on over 100 crystals, our DFT code's and VASP's mean charges of an element differed by 0.01 e in the median, and by about 0.3 e at most, in perchlorates, where our DFT code's match a calculation with all the electrons."}, "notes": ["A Bader charge is not an oxidation state: in a salt it's usually smaller, and in an alloy it also counts how the atoms share the space.", "Our own script averages the atoms' charges, and gives any maximum of the density on a bond between two like atoms of a non-metal or metalloid to those atoms.", "The values leave out spin–orbit coupling.", "The remaining notes are on the crystal's structure and ground state.", "Few compounds of Pa have been made, so a missing competing phase is likelier than usual.", "Where empty 5f levels set the gap, that in r²SCAN can be far narrower than a hybrid functional's, and we haven't tested it against measurement.", "With spin–orbit coupling a gap in r²SCAN is usually too narrow, so it needn't be nearer the real one than the gap without."], "values": {"mean_charges_e": {"Rb": 0.87, "Pa": 3.05, "Ge": 2.41, "O": -1.31}, "mean_basin_volumes_Å3": {"Rb": 26.5, "Pa": 15.6, "Ge": 8.0, "O": 17.7}}, "structure": {"cell": {"a": 5.901, "c": 8.371}, "sites": [["Rb", "1a", 0, 0, 0], ["Rb", "2d", "1/3", "2/3", 0.2473], ["Pa", "1b", 0, 0, 0.5], ["Ge", "2d", "1/3", "2/3", 0.7322], ["O", "2d", "1/3", "2/3", 0.9337], ["O", "6i", 0.1723, 0.8277, 0.6508]], "relaxed_in": "r²SCAN", "starting_structure": "a calculated one from the Alexandria database"}, "ground_state": {"method": "r²SCAN", "program": "our DFT code", "energy_above_hull_meV_per_atom": 24, "magnetic_order": "none"}, "run_times": {"this_property": ["Our DFT code, r²SCAN single point with Bader charges (14 atoms, 240 k-points): 19 s on 4 vCPUs (Intel Xeon)."]}}